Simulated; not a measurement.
{"formula": "Ni6PtCu5", "space_group": "Immm", "property": "orbital make-up of the electronic states", "method": {"name": "r²SCAN, with Löwdin's projections of the states", "program": "our DFT code", "known_error": "In our tests on 61 crystals, our DFT code and VASP agreed within 0.05 eV on a centre and 1 point on a share nine times in ten, but another choice of orbitals often changes a share by 10 to 60% of itself, and typically moves a centre by 0.1 eV, or by 0.3 for an early metal's d and 0.7 for a metal's p."}, "notes": ["Our DFT code projects the states on free atoms' orbitals, made orthogonal by Löwdin's method, and our own script averages over energy, so counts and shares are approximate.", "A shell's centre is the mean energy of the middle 80% of its filled states, over all its element's atoms, and its marks are the means around their 10% and 90% points. Its count includes its share of the bonds, so a formally empty shell has one too.", "Energies are from the Fermi level, and states are counted down to −12 eV. A shell may have gaps between its marks, so its centre is a mean and needn't be a level. Weight in a distant band can pull a mark far out, and the centre too.", "Densities of states are of both spins, and are converged to about 5%, except beside narrow peaks and in dips. Those at the Fermi level are averaged over about 0.1 eV, so beside a steep edge they take in its tail.", "The rest of the states lies in shells that aren't named, such as most elements' outer s, or in no orbital, as between the atoms. Most metals' empty p shells aren't projected on, so their neighbours' counts and shares take in part of that weight.", "These states are calculated without spin–orbit coupling, which would split Pt 5d.", "The remaining notes are on the crystal's structure and ground state.", "r²SCAN can give a metal moments that are too large, or that the real one lacks, and can choose the wrong order."], "values": {"filled_shells": {"Ni 3d": {"electrons_per_atom": 8.9, "centre_eV": -1.67, "lower_mark_eV": -3.9, "upper_mark_eV": -0.4}, "Pt 5d": {"electrons_per_atom": 9.1, "centre_eV": -4.02, "lower_mark_eV": -5.7, "upper_mark_eV": -0.9}, "Cu 3d": {"electrons_per_atom": 9.7, "centre_eV": -2.98, "lower_mark_eV": -4.5, "upper_mark_eV": -1.3}}, "states_at_the_fermi_level_per_eV_per_atom": 0.85, "mean_states_per_eV_per_atom_in_ranges_from_the_fermi_level": {"−1.5 to 0 eV": 2.01, "−0.3 to 0 eV": 1.09, "0 to 0.3 eV": 0.73, "0 to 1.5 eV": 0.44}, "shares_at_the_fermi_level_percent": {"Ni 3d": 69, "Cu 3d": 11, "Pt 5d": 6, "the rest": 14}, "states_at_the_fermi_level_per_eV_per_atom_of_its_element": {"Ni 3d": 1.17, "Pt 5d": 0.6, "Cu 3d": 0.23}}, "structure": {"cell": {"a": 3.552, "b": 7.152, "c": 10.672}, "sites": [["Ni", "4g", 0, 0.2548, 0], ["Ni", "8l", 0, 0.2482, 0.3317], ["Pt", "2b", 0, 0.5, 0.5], ["Cu", "2c", 0.5, 0.5, 0], ["Cu", "4i", 0, 0, 0.1721], ["Cu", "4j", 0.5, 0, 0.3344]], "relaxed_in": "r²SCAN", "starting_structure": "a calculated one from the Alexandria database"}, "ground_state": {"method": "r²SCAN", "program": "our DFT code", "energy_above_hull_meV_per_atom": 85, "magnetic_order": "ferromagnetic"}, "notes_on_the_results": {"notes": ["Within 1.5 eV of the Fermi level the density of states, per eV and atom and averaged over about 0.1 eV, is highest (2.90) at −0.85 eV. Within 1.5 eV of the Fermi level it is lowest (0.26) at +1.30 eV."]}, "run_times": {"this_property": ["Our DFT code, r²SCAN single point with density of states (12 atoms, 11×11×11 k-mesh, 21×21×21 k-mesh for the density of states, spin-polarised): 9.7 min on 16 vCPUs (Intel Xeon)."]}}